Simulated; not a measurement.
{"formula": "LiAmVF6", "space_group": "P-31c", "property": "relaxed structure and formation energy", "method": {"name": "r²SCAN+U (U = 1 eV on V)", "program": "dft", "known_error": "On oxides and halides with a U in our tests, it missed measured formation enthalpies by 0.03 eV per atom and volumes by 1% on average."}, "notes": ["DFT took every step of the relaxation. No distortion of lower symmetry was looked for, except any that an order of spins or orbitals brings, so the crystal may be unstable against one.", "The values with spin–orbit coupling rest on a further run, with no atom moved and the spins started along c. All the others leave it out. With Pa to Cm we haven't tested the coupling's effect on the formation energy against measurement, and it can differ much between functionals and between programs.", "The hull is built from a list of measured and predicted phases of these elements, in the same method. Most of those were relaxed by a learned potential and then loosely by DFT, which in a few left the potential's cell as it was.", "The energies of the metals with a U, and of O₂, F₂ and Cl₂, each have a shift that is fitted to measured formation enthalpies.", "In our tests on fluorides of Cr and Co, the method favoured the metal's higher valence by about 0.2 eV per metal atom, which bears on the energy above the hull.", "The density takes Am's mass number as 243.", "Our list of phases has no other structure of this formula, so none was compared.", "Nearly all the compounds of Am from which the hull is built are copies of like elements' compounds, so a missing competing phase is likelier than usual.", "A partly filled 5f shell has several states in r²SCAN, and a calculation can end in one that is up to 0.1 eV per atom above the lowest, with another gap and another ranking of the magnetic orders. In our tests against measurement, r²SCAN bound trivalent americium too weakly, by about 0.8 eV for each Am atom, and tetravalent by 0.4. So it can make americium divalent where it really isn't.", "The moments on americium are the spins alone, without the orbital moment. In trivalent americium, the usual kind, the orbital moment cancels the spin, so americium may really have no moment.", "Americium has no stable isotope, so this crystal is radioactive.", "Its two gaps alone don't show whether spin–orbit coupling has inverted the bands.", "r²SCAN+U can choose the wrong magnetic order, or give one to a crystal that really has none."], "caution": "Some of these results are doubtful; see the notes after them.", "values": {"formation_energy_eV_per_atom": -3.457, "energy_above_hull_meV_per_atom": 49, "band_gap_eV": 0.0, "states_at_fermi_level_per_eV_per_atom": 0.38, "unenhanced_sommerfeld_coefficient_mJ_per_K2_per_mol_of_atoms": 0.9, "density_g_per_cm3": 5.7, "volume_Å3_per_atom": 13.44, "magnetic_order": "ferromagnetic", "kind_of_order_is_decided_in_this_method": false, "net_moment_μB_per_formula_unit": 9.0, "formation_energy_with_spin_orbit_eV_per_atom": -3.457, "band_gap_with_spin_orbit_eV": 0.06, "dimensions_of_bonding": 3, "is_polar": false, "nearest_neighbours_Å": {"Li–F": 2.02, "V–F": 2.03, "Am–F": 2.35}, "neighbours": {"Li": "6 F at 2.02 Å [LiF₆ octahedron, angles 84 to 93°]", "Am": "6 F at 2.35 Å [AmF₆ octahedron, angles 86 to 94°]", "V": "6 F at 2.03 Å [VF₆ octahedron, angles 84 to 93°]", "F": "1 Li at 2.02 Å, 1 V at 2.03 Å and 1 Am at 2.35 Å"}, "shortest_distances_of_other_pairs_Å": {"Li–V": 3.01, "Li–Am": 3.96, "Am–V": 3.96}, "lowest_mixture_of_other_formulas": [{"formula": "AmF3", "space_group": "P6_3cm", "share_of_atoms": 0.444, "formation_energy_eV_per_atom": -4.048, "structure_is_by_analogy": true}, {"formula": "VF2", "space_group": "P4_2/mnm", "share_of_atoms": 0.333, "formation_energy_eV_per_atom": -2.998, "structure_is_from": "the Materials Project"}, {"formula": "LiF", "space_group": "Fm-3m", "share_of_atoms": 0.222, "formation_energy_eV_per_atom": -3.182, "structure_is_from": "the Materials Project"}], "energy_above_that_mixture_meV_per_atom": 49}, "structure": {"cell": {"a": 5.213, "c": 10.28}, "sites": [["Li", "2c", "1/3", "2/3", 0.25], ["Am", "2b", 0, 0, 0], ["V", "2d", "2/3", "1/3", 0.25], ["F", "12i", -0.0007, 0.3562, 0.64]], "relaxed_in": "r²SCAN+U (U = 1 eV on V)", "before_relaxation": {"source": "a guess, made by putting other elements into another crystal's structure, with its cell estimated from like compounds, by learned potentials and a fit to DFT's volumes", "space_group": "P-31c", "cell": {"a": 5.198, "c": 10.238}, "sites": [["Li", "2c", "1/3", "2/3", 0.25], ["Am", "2b", 0, 0, 0], ["V", "2d", "2/3", "1/3", 0.25], ["F", "12i", 0.0037, 0.3609, 0.6416]]}}, "notes_on_the_results": {"notes": ["The states at the Fermi level are averaged over about 0.1 eV. Its bands overlap so little that this average may be what gives it most of them, so they and the Sommerfeld coefficient are only rough.", "Through its 6 F, Li shares edges with 3 V, and corners with 6 Am. Through its 6 F, Am shares corners with 6 Li and 6 V. Through its 6 F, V shares edges with 3 Li, and corners with 6 Am.", "The formation energy is relative to bcc Li, distorted double hcp Am (antiferromagnetic in r²SCAN, unlike the real metal), V's fitted energy and F₂'s fitted energy.", "The relaxed crystal is itself among the listed phases, one built by analogy with a form of LiSrVF₆.", "The magnetic order is undecided, since the lowest states are too close to rank with confidence.", "In its magnetic order, a distortion strains the crystal by up to 0.5% and shifts atoms by up to 0.02 Å, which is averaged out in the structure that is given.", "Occupations of the d shells' natural orbitals, out of 1 for each spin, with U = 1 eV on V: V, majority 1.00, 0.98, 0.75, 0.14 × 2 and minority 0.12 × 2, 0.04 × 3.", "The electrons with a U may settle in several states, and this is the lowest that a search found in this cell.", "Any gap is under 0.05 eV, as the valence and conduction bands touch or nearly do. They are at most 0.04 eV apart. r²SCAN puts the filled 5f levels of americium too high and the empty ones too low, which can close a gap, and then makes its magnetic order unreliable.", "The crystal comes out as a metal with its U, which suits insulators: a U favours moments, and an order of charges or orbitals that would open a gap can be missed."]}, "run_times": {"relaxation_and_ground_state": ["r²SCAN+U single point, 10 runs (18 atoms, spin-polarised): from 26 s (24 k-points, light settings) to 13 min (48 k-points) on 4 vCPUs (Intel Xeon), summing to 40 min.", "r²SCAN+U single point, 18 runs (spin-polarised): from 25 s (18 atoms, 96 k-points, light settings) to 16 min (36 atoms, 180 k-points) on 16 vCPUs (Intel Xeon), summing to 54 min.", "r²SCAN+U search for the lowest filling of the orbitals, 4 runs (spin-polarised, light settings): from 29 s (18 atoms, 12 k-points) to 14 min (36 atoms, 6 k-points) on 4 vCPUs (Intel Xeon), summing to 29 min.", "r²SCAN+U relaxation, 9 runs (spin-polarised): from 2.9 min (36 atoms, 90 k-points, 2 steps) to 29 min (36 atoms, 80 k-points, 12 steps) on 16 vCPUs (Intel Xeon), summing to 95 min.", "r²SCAN+U relaxation (36 atoms, 80 k-points, spin-polarised, 13 steps): 2.0 h on 32 vCPUs (Intel Xeon).", "r²SCAN+U relaxation, with its SCF unconverged (36 atoms, 80 k-points, spin-polarised): 10 min on 16 vCPUs (Intel Xeon).", "r²SCAN+U single point with band energies, 2 runs (18 atoms, 360 k-points, spin-polarised): 2.6 min (bands at 286 k-points) and 3.8 min (bands at 20 k-points) on 16 vCPUs (Intel Xeon).", "r²SCAN+U single point with density of states (18 atoms, 108 k-points, 864-point k-mesh for the density of states, spin-polarised): 2.0 min on 16 vCPUs (Intel Xeon).", "r²SCAN+U+SOC single point with density of states (18 atoms, 108 k-points, 864-point k-mesh for the density of states): 16 min on 16 vCPUs (Intel Xeon).", "r²SCAN+U+SOC single point with band energies, 2 runs (18 atoms, 108 k-points): 5.7 min (bands at 18 k-points) and 20 min (with a search for the band edges over many further k-points) on 16 vCPUs (Intel Xeon).", "Together these used 124 vCPU-hours."]}}